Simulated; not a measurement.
{"series": "Core levels after adsorption of benzaldehyde on hydroxylated crystalline oxides", "what_changes": "the oxide", "about": "These values are gathered from the members' own records, and the series may have further members that aren't given here. A pair of members is compared in the methods that have both. The methods disagree on it if two put it in opposite orders, each by more than any stated margin, and it's otherwise too close to tell if one is within that margin. Signs are counted likewise. A percentage is null where the mean size is within the margin. Agreement between methods doesn't show that they're right.", "quantities": [{"quantity": "O 1s binding energy from the clean face's vacuum level, in eV", "methods_and_checks": ["Plane-wave PAW DFT in VASP 6.6.1, as the difference of total energies with and without a core hole, corrected on a surface for the hole's periodic images. Each functional takes the same structure, which r²SCAN+rVV10 in our DFT code relaxed, mostly from a learned potential's proposal. Each element's binding energies are tied to one measured line, so the functionals' agreement on their size shows little, and it's their changes between members that test them. The runs have a frozen core, and on our test molecules r²SCAN's 2p shifts of Al, Si, P and S were on average 6 to 7% larger than all-electron PySCF's, by up to 0.6 eV, and some metals' were off by as large a share or more. A small shift whose initial- and final-state parts nearly cancel can be off by a larger one. A member with unlike atoms of an element gives the sort that its note names. Unless the quantity names an element, that atom can be of another element from one member to the next, as the one that binds comes first. Outside metals each face has its own zero, its vacuum level, so a change of binding energy between faces includes that of their potentials, and spectra wouldn't show it as it stands. Members can differ in their site and coverage, and their own records have the known errors."], "members": [{"member": "hydroxylated α-Al₂O₃(0001), with 15.3 bridging OH per nm²", "note": "1s of O in benzaldehyde (which has no bond to the surface), bonded to C; its own record has a doubt; its sort is unchecked against measurements. Its energy was slow to settle, probably as electrons drifted into a level that the hole pulls down, so every functional's value may include some or all of that transfer.", "HSE06": 536.39, "PBEsol": 536.33}, {"member": "α-cristobalite SiO₂(101) with 4.9 single silanols per nm²", "note": "1s of O in benzaldehyde (which has no bond to the surface), bonded to C; its sort is unchecked against measurements", "r²SCAN": 537.96, "HSE06": 537.95, "PBEsol": 538.02}, {"member": "hydroxylated monoclinic ZrO₂(-111), with 4.5 bridging OH per nm²", "note": "1s of O in benzaldehyde, bonded to C, and to Zr of the surface; its sort is unchecked against measurements", "r²SCAN": 535.43, "HSE06": 535.39, "PBEsol": 535.55}, {"member": "hydroxylated monoclinic HfO₂(-111), with 2.3 terminal OH and 2.3 bridging OH per nm²", "note": "1s of O in benzaldehyde, bonded to C, and to Hf of the surface; its sort is unchecked against measurements", "r²SCAN": 537.97, "HSE06": 537.98, "PBEsol": 537.98}]}, {"quantity": "shift from free benzaldehyde's O bonded to C, in eV", "methods_and_checks": ["Plane-wave PAW DFT in VASP 6.6.1, as the difference of total energies with and without a core hole, corrected on a surface for the hole's periodic images. Each functional takes the same structure, which r²SCAN+rVV10 in our DFT code relaxed, mostly from a learned potential's proposal. Each element's binding energies are tied to one measured line, so the functionals' agreement on their size shows little, and it's their changes between members that test them. The runs have a frozen core, and on our test molecules r²SCAN's 2p shifts of Al, Si, P and S were on average 6 to 7% larger than all-electron PySCF's, by up to 0.6 eV, and some metals' were off by as large a share or more. A small shift whose initial- and final-state parts nearly cancel can be off by a larger one. A member with unlike atoms of an element gives the sort that its note names. Unless the quantity names an element, that atom can be of another element from one member to the next, as the one that binds comes first. Outside metals each face has its own zero, its vacuum level, so a change of binding energy between faces includes that of their potentials, and spectra wouldn't show it as it stands. Members can differ in their site and coverage, and their own records have the known errors."], "members": [{"member": "hydroxylated α-Al₂O₃(0001), with 15.3 bridging OH per nm²", "note": "1s of O in benzaldehyde (which has no bond to the surface), bonded to C; counted from free benzaldehyde's O bonded to C; its own record has a doubt; its sort is unchecked against measurements. Its energy was slow to settle, probably as electrons drifted into a level that the hole pulls down, so every functional's value may include some or all of that transfer.", "HSE06": -1.01, "PBEsol": -1.17}, {"member": "α-cristobalite SiO₂(101) with 4.9 single silanols per nm²", "note": "1s of O in benzaldehyde (which has no bond to the surface), bonded to C; counted from free benzaldehyde's O bonded to C; its sort is unchecked against measurements", "r²SCAN": 0.56, "HSE06": 0.55, "PBEsol": 0.53}, {"member": "hydroxylated monoclinic ZrO₂(-111), with 4.5 bridging OH per nm²", "note": "1s of O in benzaldehyde, bonded to C, and to Zr of the surface; counted from free benzaldehyde's O bonded to C; its sort is unchecked against measurements", "r²SCAN": -1.96, "HSE06": -2.01, "PBEsol": -1.94}, {"member": "hydroxylated monoclinic HfO₂(-111), with 2.3 terminal OH and 2.3 bridging OH per nm²", "note": "1s of O in benzaldehyde, bonded to C, and to Hf of the surface; counted from free benzaldehyde's O bonded to C; its sort is unchecked against measurements", "r²SCAN": 0.57, "HSE06": 0.58, "PBEsol": 0.48}]}, {"quantity": "C 1s binding energy from the clean face's vacuum level, in eV", "methods_and_checks": ["Plane-wave PAW DFT in VASP 6.6.1, as the difference of total energies with and without a core hole, corrected on a surface for the hole's periodic images. Each functional takes the same structure, which r²SCAN+rVV10 in our DFT code relaxed, mostly from a learned potential's proposal. Each element's binding energies are tied to one measured line, so the functionals' agreement on their size shows little, and it's their changes between members that test them. The runs have a frozen core, and on our test molecules r²SCAN's 2p shifts of Al, Si, P and S were on average 6 to 7% larger than all-electron PySCF's, by up to 0.6 eV, and some metals' were off by as large a share or more. A small shift whose initial- and final-state parts nearly cancel can be off by a larger one. A member with unlike atoms of an element gives the sort that its note names. Unless the quantity names an element, that atom can be of another element from one member to the next, as the one that binds comes first. Outside metals each face has its own zero, its vacuum level, so a change of binding energy between faces includes that of their potentials, and spectra wouldn't show it as it stands. Members can differ in their site and coverage, and their own records have the known errors."], "members": [{"member": "hydroxylated α-Al₂O₃(0001), with 15.3 bridging OH per nm²", "note": "1s of C in benzaldehyde (which has no bond to the surface), bonded to H, O and C; its own record has a doubt; its sort is unchecked against measurements. Its energy was slow to settle, probably as electrons drifted into a level that the hole pulls down, so every functional's value may include some or all of that transfer. Its values, but for PBEsol's, are from a second start, which stops sooner, with less transfer of electrons, and where a transfer is real the first may be the better.", "HSE06": 292.1, "PBEsol": 291.58}, {"member": "α-cristobalite SiO₂(101) with 4.9 single silanols per nm²", "note": "1s of C in benzaldehyde (which has no bond to the surface), bonded to H, O and C; its own record has a doubt; its sort is unchecked against measurements. Its energy was slow to settle, probably as electrons drifted into a level that the hole pulls down, so every functional's value may include some or all of that transfer.", "HSE06": 293.54, "PBEsol": 293.16}, {"member": "hydroxylated monoclinic ZrO₂(-111), with 4.5 bridging OH per nm²", "note": "1s of C in benzaldehyde, bonded to H, O and C, and to O of the surface; its sort is unchecked against measurements", "r²SCAN": 292.58, "HSE06": 292.74, "PBEsol": 292.5}, {"member": "hydroxylated monoclinic HfO₂(-111), with 2.3 terminal OH and 2.3 bridging OH per nm²", "note": "1s of C in benzaldehyde, bonded to H, O and C; its own record has a doubt; its sort is unchecked against measurements. Its energy was slow to settle, probably as electrons drifted into a level that the hole pulls down, so every functional's value may include some or all of that transfer. Its values, but for PBEsol's, are from a second start, which stops sooner, with less transfer of electrons, and where a transfer is real the first may be the better.", "HSE06": 293.39, "PBEsol": 292.86}]}, {"quantity": "shift from free benzaldehyde's C bonded to H, O and C, in eV", "methods_and_checks": ["Plane-wave PAW DFT in VASP 6.6.1, as the difference of total energies with and without a core hole, corrected on a surface for the hole's periodic images. Each functional takes the same structure, which r²SCAN+rVV10 in our DFT code relaxed, mostly from a learned potential's proposal. Each element's binding energies are tied to one measured line, so the functionals' agreement on their size shows little, and it's their changes between members that test them. The runs have a frozen core, and on our test molecules r²SCAN's 2p shifts of Al, Si, P and S were on average 6 to 7% larger than all-electron PySCF's, by up to 0.6 eV, and some metals' were off by as large a share or more. A small shift whose initial- and final-state parts nearly cancel can be off by a larger one. A member with unlike atoms of an element gives the sort that its note names. Unless the quantity names an element, that atom can be of another element from one member to the next, as the one that binds comes first. Outside metals each face has its own zero, its vacuum level, so a change of binding energy between faces includes that of their potentials, and spectra wouldn't show it as it stands. Members can differ in their site and coverage, and their own records have the known errors."], "members": [{"member": "hydroxylated α-Al₂O₃(0001), with 15.3 bridging OH per nm²", "note": "1s of C in benzaldehyde (which has no bond to the surface), bonded to H, O and C; counted from free benzaldehyde's C bonded to H, O and C; its own record has a doubt; its sort is unchecked against measurements. Its energy was slow to settle, probably as electrons drifted into a level that the hole pulls down, so every functional's value may include some or all of that transfer. Its values, but for PBEsol's, are from a second start, which stops sooner, with less transfer of electrons, and where a transfer is real the first may be the better.", "HSE06": -1.14, "PBEsol": -1.4}, {"member": "α-cristobalite SiO₂(101) with 4.9 single silanols per nm²", "note": "1s of C in benzaldehyde (which has no bond to the surface), bonded to H, O and C; counted from free benzaldehyde's C bonded to H, O and C; its own record has a doubt; its sort is unchecked against measurements. Its energy was slow to settle, probably as electrons drifted into a level that the hole pulls down, so every functional's value may include some or all of that transfer.", "HSE06": 0.29, "PBEsol": 0.18}, {"member": "hydroxylated monoclinic ZrO₂(-111), with 4.5 bridging OH per nm²", "note": "1s of C in benzaldehyde, bonded to H, O and C, and to O of the surface; counted from free benzaldehyde's C bonded to H, O and C; its sort is unchecked against measurements", "r²SCAN": -0.46, "HSE06": -0.51, "PBEsol": -0.48}, {"member": "hydroxylated monoclinic HfO₂(-111), with 2.3 terminal OH and 2.3 bridging OH per nm²", "note": "1s of C in benzaldehyde, bonded to H, O and C; counted from free benzaldehyde's C bonded to H, O and C; its own record has a doubt; its sort is unchecked against measurements. Its energy was slow to settle, probably as electrons drifted into a level that the hole pulls down, so every functional's value may include some or all of that transfer. Its values, but for PBEsol's, are from a second start, which stops sooner, with less transfer of electrons, and where a transfer is real the first may be the better.", "HSE06": 0.14, "PBEsol": -0.12}]}, {"quantity": "shift from free benzaldehyde's C bonded to 3 C, in eV", "methods_and_checks": ["Plane-wave PAW DFT in VASP 6.6.1, as the difference of total energies with and without a core hole, corrected on a surface for the hole's periodic images. Each functional takes the same structure, which r²SCAN+rVV10 in our DFT code relaxed, mostly from a learned potential's proposal. Each element's binding energies are tied to one measured line, so the functionals' agreement on their size shows little, and it's their changes between members that test them. The runs have a frozen core, and on our test molecules r²SCAN's 2p shifts of Al, Si, P and S were on average 6 to 7% larger than all-electron PySCF's, by up to 0.6 eV, and some metals' were off by as large a share or more. A small shift whose initial- and final-state parts nearly cancel can be off by a larger one. A member with unlike atoms of an element gives the sort that its note names. Unless the quantity names an element, that atom can be of another element from one member to the next, as the one that binds comes first. Outside metals each face has its own zero, its vacuum level, so a change of binding energy between faces includes that of their potentials, and spectra wouldn't show it as it stands. Members can differ in their site and coverage, and their own records have the known errors."], "members": [{"member": "hydroxylated α-Al₂O₃(0001), with 15.3 bridging OH per nm²", "note": "1s of C in benzaldehyde (which has no bond to the surface), bonded to 3 C; counted from free benzaldehyde's C bonded to 3 C; its own record has a doubt; its sort is unchecked against measurements. Its energy was slow to settle, probably as electrons drifted into a level that the hole pulls down, so every functional's value may include some or all of that transfer.", "HSE06": -1.01, "PBEsol": -1.12}, {"member": "α-cristobalite SiO₂(101) with 4.9 single silanols per nm²", "note": "1s of C in benzaldehyde (which has no bond to the surface), bonded to 3 C; counted from free benzaldehyde's C bonded to 3 C; its sort is unchecked against measurements", "r²SCAN": 0.05, "HSE06": 0.04, "PBEsol": 0.0}, {"member": "hydroxylated monoclinic ZrO₂(-111), with 4.5 bridging OH per nm²", "note": "1s of C in benzaldehyde, bonded to 3 C; counted from free benzaldehyde's C bonded to 3 C; its sort is unchecked against measurements", "r²SCAN": -1.27, "HSE06": -1.24, "PBEsol": -1.28}, {"member": "hydroxylated monoclinic HfO₂(-111), with 2.3 terminal OH and 2.3 bridging OH per nm²", "note": "1s of C in benzaldehyde, bonded to 3 C; counted from free benzaldehyde's C bonded to 3 C; its sort is unchecked against measurements", "r²SCAN": 0.05, "HSE06": 0.07, "PBEsol": -0.04}]}, {"quantity": "shift from free benzaldehyde's C bonded to H and 2 C, in eV", "methods_and_checks": ["Plane-wave PAW DFT in VASP 6.6.1, as the difference of total energies with and without a core hole, corrected on a surface for the hole's periodic images. Each functional takes the same structure, which r²SCAN+rVV10 in our DFT code relaxed, mostly from a learned potential's proposal. Each element's binding energies are tied to one measured line, so the functionals' agreement on their size shows little, and it's their changes between members that test them. The runs have a frozen core, and on our test molecules r²SCAN's 2p shifts of Al, Si, P and S were on average 6 to 7% larger than all-electron PySCF's, by up to 0.6 eV, and some metals' were off by as large a share or more. A small shift whose initial- and final-state parts nearly cancel can be off by a larger one. A member with unlike atoms of an element gives the sort that its note names. Unless the quantity names an element, that atom can be of another element from one member to the next, as the one that binds comes first. Outside metals each face has its own zero, its vacuum level, so a change of binding energy between faces includes that of their potentials, and spectra wouldn't show it as it stands. Members can differ in their site and coverage, and their own records have the known errors."], "members": [{"member": "hydroxylated α-Al₂O₃(0001), with 15.3 bridging OH per nm²", "note": "1s of C in benzaldehyde (which has no bond to the surface), bonded to H and 2 C; counted from free benzaldehyde's C bonded to H and 2 C (the one at 290.63 eV in r²SCAN, 1.38 and 1.40 Å from its heavy neighbours); its own record has a doubt; its sort is unchecked against measurements. Its energy was slow to settle, probably as electrons drifted into a level that the hole pulls down, so every functional's value may include some or all of that transfer. Of its like atoms that share a line, only the one with the hole gives the shift. They differ in the gas, so a step to another member can include a change of atom.", "HSE06": -0.98}, {"member": "α-cristobalite SiO₂(101) with 4.9 single silanols per nm²", "note": "1s of C in benzaldehyde (which has no bond to the surface), bonded to H and 2 C; counted from free benzaldehyde's C bonded to H and 2 C (the one at 290.63 eV in r²SCAN, 1.38 and 1.40 Å from its heavy neighbours); its sort is unchecked against measurements. Of its like atoms that share a line, only the one with the hole gives the shift. They differ in the gas, so a step to another member can include a change of atom.", "r²SCAN": -0.08, "HSE06": -0.07, "PBEsol": -0.14}, {"member": "hydroxylated monoclinic ZrO₂(-111), with 4.5 bridging OH per nm²", "note": "1s of C in benzaldehyde, bonded to H and 2 C; counted from free benzaldehyde's C bonded to H and 2 C (the mean of 5 such atoms, at 290.73 eV in r²SCAN, which lie from 290.63 to 290.79); its sort is unchecked against measurements", "r²SCAN": -1.21, "HSE06": -1.19, "PBEsol": -1.26}, {"member": "hydroxylated monoclinic HfO₂(-111), with 2.3 terminal OH and 2.3 bridging OH per nm²", "note": "1s of C in benzaldehyde, bonded to H and 2 C; counted from free benzaldehyde's C bonded to H and 2 C (the mean of 5 such atoms, at 290.73 eV in r²SCAN, which lie from 290.63 to 290.79); its sort is unchecked against measurements", "r²SCAN": -0.07, "HSE06": -0.04, "PBEsol": -0.14}]}, {"quantity": "shift from the substrate's own line, of a surface atom that the species has changed, in eV", "methods_and_checks": ["Plane-wave PAW DFT in VASP 6.6.1, as the difference of total energies with and without a core hole, corrected on a surface for the hole's periodic images. Each functional takes the same structure, which r²SCAN+rVV10 in our DFT code relaxed, mostly from a learned potential's proposal. Each element's binding energies are tied to one measured line, so the functionals' agreement on their size shows little, and it's their changes between members that test them. The runs have a frozen core, and on our test molecules r²SCAN's 2p shifts of Al, Si, P and S were on average 6 to 7% larger than all-electron PySCF's, by up to 0.6 eV, and some metals' were off by as large a share or more. A small shift whose initial- and final-state parts nearly cancel can be off by a larger one. A member with unlike atoms of an element gives the sort that its note names. Unless the quantity names an element, that atom can be of another element from one member to the next, as the one that binds comes first. Outside metals each face has its own zero, its vacuum level, so a change of binding energy between faces includes that of their potentials, and spectra wouldn't show it as it stands. Members can differ in their site and coverage, and their own records have the known errors."], "members": [{"member": "hydroxylated monoclinic ZrO₂(-111), with 4.5 bridging OH per nm²", "note": "3d5/2 of surface Zr bonded to 6 O, and to O of the species; its sort is unchecked against measurements", "r²SCAN": 0.18, "HSE06": 0.2, "PBEsol": 0.17}, {"member": "hydroxylated monoclinic HfO₂(-111), with 2.3 terminal OH and 2.3 bridging OH per nm²", "note": "4f7/2 of surface Hf bonded to 6 O, and to O of the species; its sort is unchecked against measurements", "r²SCAN": 0.31, "HSE06": 0.35, "PBEsol": 0.29}], "agreement": {"margin": 0.1, "all methods": {"on_each_member's_sign": {"agree": 2, "disagree": 0}, "on_each_pair's_order": {"agree": 1, "disagree": 0}}, "HSE06 against r²SCAN": {"on_each_member's_sign": {"agree": 2, "disagree": 0}, "on_each_pair's_order": {"agree": 1, "disagree": 0}, "mean_absolute_difference_as_percent_of_the_mean_size": 12.2, "mean_absolute_difference_in_changes_between_members_as_percent_of_their_mean_size": 15.4}, "PBEsol against r²SCAN": {"on_each_member's_sign": {"agree": 2, "disagree": 0}, "on_each_pair's_order": {"agree": 1, "disagree": 0}, "mean_difference": -0.015, "mean_absolute_difference_as_percent_of_the_mean_size": 6.1, "mean_absolute_difference_in_changes_between_members_as_percent_of_their_mean_size": 7.7}}}]}